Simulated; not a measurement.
{"what": "The least recoil energy that knocks Ru off a surface, as in sputtering and in the ion step of plasma atomic layer etching", "surface": "bare Ru(10-10), then modified (added O: 1 in the cell, or 1.1 per nm²)", "kick": "It's given to the Ru atom, along the outward normal.", "series": "Other records change the material, its ending, the modifier, its coverage, the kicked atoms or the angle.", "method": "Born–Oppenheimer molecular dynamics in plane-wave PAW DFT, with r²SCAN in VASP, a cutoff of 400 eV and no dipole correction. It has a shifted 2×2 mesh, Gaussian smearing of 0.2 eV, whose free energy it follows, and the PAW files O and Ru.", "search": "The kicked atoms are given one common velocity, and the rest start still, at 0 K. Velocity Verlet moves them on VASP's forces, with no thermostat and a time step that keeps each move under about 0.1 Å. As bonds stretch, the electrons are solved again from spin-polarised starts, and a lower state is taken. A trial near the threshold then goes back to about where that state became the lower. The energy that it still gains is added to the outward motion of the kicked atoms and their ligands. A trial ends once the leading atom has turned back, or has come clear, with whatever it carries, by 2.5 Å more than the covalent radii's sum and at least 4 Å, or by 0.8 Å less once it's over the whole slab and pulled by under 0.2 eV/Å. One that does neither in 1.6 ps or 700 steps, or that nears the slab's next image, counts as not leaving. One that is clear counts as leaving if it has energy to spare. That is its kinetic energy along the normal, less the binding that remains and the numerical drift of the total energy, of which a hot molecule, or one with atoms that weren't kicked, is charged only its rise's share. The binding comes from the slab and the fragment calculated apart, each neutral and as it stands. Kicks are tried until one that takes it off and one that doesn't lie within 6%. That assumes that a stronger kick never does less, which can fail where the atom runs into others or can take them with it.", "limits": "This is one site and one direction, and counts only the first flight. What leaves is taken to be neutral, and the electrons stay in their lowest state that was found. Their total spin is free to change, which a real flight may be too quick for, and would then cost more. There are no vibrations, which would spread the threshold, and no spin–orbit coupling, which would lower it for a heavy open-shell atom. It isn't the ion energy at which sputtering begins, since an ion passes on only part of its energy, and that has to be turned outwards.", "check_against_measurements": "Three thresholds in r²SCAN were checked against electron-beam damage. A threshold's largest part is the energy to free an atom, which was checked by 24 elements' cohesive energies, without zero-point or spin–orbit terms. In r²SCAN those are a mean of 0.36 eV (6%) off, and the differences between elements 0.51 eV (25%), of which 94% have the right sign. The three thresholds meet the marks that were set beforehand, but those differences miss theirs, of 20%, so a comparison between elemental solids is rough. Ru's own cohesive energy is 6.36 eV, 5.7% under the measured one (Kittel, 2005). Its bonds to other elements weren't checked.", "slab": "Ru₆₄O, over 92 Å². The slab was cut from the bulk crystal, with 8 atomic layers. The lowest 2 are held at the bulk's places. The modified layer is the lowest, in r²SCAN+rVV10 in our DFT code, of those that learned potentials proposed after 6,792 trial structures. A plasma leaves a layer that is less ordered, and often thicker. Its lattice is r²SCAN+rVV10's, from our DFT code. Its free atoms were relaxed in r²SCAN in VASP, to a largest force of 0.03 eV/Å.", "threshold_in_r²SCAN": {"no_threshold": "The search was stopped unfinished, for want of computing time. A kick of 9.519 eV took the Ru off, as Ru. One of 8.928 eV didn't."}, "doubts": ["Some of these results are doubtful; see the notes after them."], "the_kicked_atoms": {"about": "In r²SCAN, before the kick. Bonds are judged by distance, up to 1.25 times the covalent radii's sum, but none is counted between a compound's cations, and only one for an H on a non-metal. Bader's charges scatter by about 0.1 e between like atoms.", "kicked_mass_Da": 101.1, "depth_of_the_Ru_under_the_highest_atom_Å": 1.04, "bonds_to_the_rest_Å": {"Ru–Ru": [2.6, 2.62, 2.62, 2.65, 2.67, 2.68, 2.68, 2.7], "Ru–O": [2.01]}, "in_the_way": "Going straight, a kicked Ru would pass 1.72 Å from O 64. They're 2.01 Å apart at rest, and their covalent radii sum to 2.12. So it probably has to squeeze past, and the threshold may not be a measure of its bonds alone.", "Bader_charges_e": {"the_kicked_Ru": 0.21, "mean_of_the_atoms_that_hold_it": {"O": -0.84, "Ru": 0.06}}, "the_slab's_moment_μB": 7.27}, "frozen_removal_energy": {"about": "The energy to take the kicked atoms far away with every atom frozen, theirs and the slab's, as single points on the r²SCAN structure. The slab and the free atoms are each neutral, and each the lowest that a few starting spins led to. The other methods start from r²SCAN's electronic states, and only rVV10 has long-range dispersion. Nothing relaxes, so it's more than a desorption energy.", "eV": {"r²SCAN": 8.03, "r²SCAN+rVV10": 8.44, "PBEsol": 9.69, "RPBE": 7.34}, "the_methods": "agree that it costs energy", "spread_eV": 2.35, "spread_%_of_r²SCAN's": 29.3, "moments_in_r²SCAN_μB": {"free Ru": 4, "the slab that is left": 6.35}, "note": "The slab that is left has 0.0 μB in PBEsol and 0.0 μB in RPBE."}, "trials_in_r²SCAN": [{"kick_eV": 8.928, "outcome": "the Ru turned back", "after_fs": 466, "steps_calculated": 159, "highest_rise_Å": 4.23, "drift_of_the_total_energy_%_of_the_kick": 0.4}, {"kick_eV": 9.519, "outcome": "Ru leaves", "after_fs": 194, "steps_calculated": 69, "highest_rise_Å": 4.42, "kinetic_energy_along_the_normal_eV": 0.88, "binding_that_remains_eV": 0.16, "spare_eV": 0.75, "drift_of_the_total_energy_%_of_the_kick": -0.3}, {"kick_eV": 10.15, "outcome": "Ru leaves", "after_fs": 168, "steps_calculated": 61, "highest_rise_Å": 4.47, "kinetic_energy_along_the_normal_eV": 1.66, "binding_that_remains_eV": 0.16, "spare_eV": 1.56, "drift_of_the_total_energy_%_of_the_kick": -0.7}, {"kick_eV": 11.54, "outcome": "Ru leaves", "after_fs": 144, "steps_calculated": 55, "highest_rise_Å": 4.6, "kinetic_energy_along_the_normal_eV": 3.09, "binding_that_remains_eV": 0.16, "spare_eV": 3.1, "drift_of_the_total_energy_%_of_the_kick": -1.4}], "the_slowest_flight_that_left": {"about": "In r²SCAN, after the kick of 9.519 eV. The rise, the kinetic energy and the pull are along the normal, for the centre of mass of the kicked atoms with any ligands that hung on them, less any that have broken away. Their moment is that within the PAW spheres, which hold only part of it.", "columns": ["fs", "rise_Å", "kinetic_energy_eV", "the_cell's_potential_energy_eV", "pull_back_eV_per_Å", "moment_μB"], "rows": [[13.88, 0.57, 8.07, 1.26, 3.29, 1.53], [25.74, 1.02, 6.77, 2.29, 2.74, 2.31], [41.46, 1.55, 5.31, 3.87, 2.79, 2.78], [59.14, 2.07, 3.92, 5.23, 2.34, 2.9], [77.14, 2.53, 2.94, 6.06, 2.01, 3.0], [101.14, 3.05, 1.91, 7.04, 1.91, 3.07], [128.14, 3.5, 1.23, 7.71, 0.93, 3.27], [164.14, 4.02, 0.97, 8.04, 0.32, 3.32]], "hardest_pull_eV_per_Å": 3.6, "at_a_rise_of_Å": 0.48, "as_Ru_comes_clear": {"angle_from_the_normal_deg": 12, "kinetic_energy_of_its_sideways_motion_eV": 0.04, "kinetic_energy_of_the_slab_eV": 0.65, "largest_move_of_an_atom_of_the_slab_Å": 0.57}}, "tests_of_the_method": {"The frozen removal energy in r²SCAN on a shifted 3×4 mesh": {"eV": 7.98, "difference_eV": -0.05, "difference_%": -0.6}}, "structure": {"about": "In Å, with atoms counted from 0.", "cell": [[10.788, 0.0, 0.0], [0.0, 8.504, 0.0], [0.0, 0.0, 22.7]], "symbols": ["Ru", "Ru", "Ru", "Ru", "Ru", "Ru", "Ru", "Ru", "Ru", "Ru", "Ru", "Ru", "Ru", "Ru", "Ru", "Ru", "Ru", "Ru", "Ru", "Ru", "Ru", "Ru", "Ru", "Ru", "Ru", "Ru", "Ru", "Ru", "Ru", "Ru", "Ru", "Ru", "Ru", "Ru", "Ru", "Ru", "Ru", "Ru", "Ru", "Ru", "Ru", "Ru", "Ru", "Ru", "Ru", "Ru", "Ru", "Ru", "Ru", "Ru", "Ru", "Ru", "Ru", "Ru", "Ru", "Ru", "Ru", "Ru", "Ru", "Ru", "Ru", "Ru", "Ru", "Ru", "O"], "positions": [[2.697, 1.063, 2.0], [2.697, 5.315, 2.0], [5.394, 1.063, 2.0], [5.394, 5.315, 2.0], [8.091, 1.063, 2.0], [8.091, 5.315, 2.0], [0.0, 1.063, 2.0], [0.0, 5.315, 2.0], [4.045, 3.189, 2.779], [4.045, 7.441, 2.779], [6.742, 3.189, 2.779], [6.742, 7.441, 2.779], [9.44, 3.189, 2.779], [9.44, 7.441, 2.779], [1.348, 3.189, 2.779], [1.348, 7.441, 2.779], [4.045, 1.064, 4.277], [4.045, 5.319, 4.279], [6.744, 1.065, 4.277], [6.736, 5.316, 4.27], [9.44, 1.061, 4.276], [9.439, 5.315, 4.273], [1.346, 1.064, 4.277], [1.356, 5.316, 4.27], [5.391, 3.19, 5.052], [5.393, 7.442, 5.051], [8.095, 3.197, 5.054], [8.092, 7.442, 5.052], [-0.002, 3.193, 5.056], [-0.001, 7.438, 5.054], [2.7, 3.192, 5.049], [2.698, 7.445, 5.049], [5.392, 1.066, 6.668], [5.396, 5.32, 6.668], [8.09, 1.061, 6.666], [8.098, 5.306, 6.684], [0.001, 1.064, 6.669], [-0.006, 5.308, 6.685], [2.699, 1.061, 6.666], [2.694, 5.315, 6.666], [6.744, 3.189, 7.432], [6.745, 7.45, 7.43], [9.439, 3.172, 7.405], [9.439, 7.415, 7.447], [1.346, 3.188, 7.433], [1.345, 7.448, 7.43], [4.045, 3.194, 7.433], [4.045, 7.447, 7.434], [6.732, 1.079, 8.981], [6.723, 5.333, 8.964], [9.439, 1.042, 8.96], [9.44, 5.298, 8.999], [1.363, 1.078, 8.981], [1.37, 5.329, 8.966], [4.044, 1.075, 8.98], [4.046, 5.31, 8.983], [8.099, 3.162, 9.709], [8.063, 7.465, 9.66], [-0.009, 3.158, 9.708], [0.027, 7.465, 9.659], [2.693, 3.194, 9.669], [2.705, 7.431, 9.657], [5.398, 3.192, 9.667], [5.384, 7.435, 9.657], [9.438, 4.246, 10.746]], "held_atoms": [0, 1, 2, 3, 4, 5, 6, 7, 8, 9, 10, 11, 12, 13, 14, 15], "kicked_atoms": [56], "direction_of_the_kick": [0, 0, 1], "moves_of_over_0.2_Å_by_the_end_of_the_trial_at_9.519_eV": {"Ru 51": [-0.18, -0.16, 0.28], "Ru 56": [-0.06, 0.24, 4.42], "O 64": [-0.14, -0.5, -0.22]}}, "notes_on_the_results": {"doubts": ["r²SCAN gives this metal's slab magnetic moments, which the real one probably lacks."]}, "run_times": ["r²SCAN relaxation in VASP (65 atoms): 2,226 s on 32 vCPUs (AMD EPYC).", "single point in VASP (r²SCAN), 7 runs (64 to 65 atoms): 1,254 to 3,865 s each on 32 vCPUs (AMD EPYC, Intel Xeon).", "single points of a free atom or molecule in VASP, in several spin states (r²SCAN) (1 atoms): 631 s on 16 vCPUs (AMD EPYC).", "a leg of a r²SCAN trajectory in VASP, 25 runs (65 atoms): 3,571 to 10,450 s each on 32 vCPUs (AMD EPYC, Intel Xeon).", "single points in VASP (r²SCAN, r²SCAN+rVV10, PBEsol, RPBE), 2 runs (64 to 65 atoms): 2,060 to 2,755 s each on 32 vCPUs (AMD EPYC, Intel Xeon).", "single points of a free atom or molecule in VASP, in several spin states (r²SCAN, r²SCAN+rVV10, PBEsol, RPBE) (1 atoms): 620 s on 16 vCPUs (AMD EPYC).", "r²SCAN single point in VASP, with Bader's charges by critic2 (65 atoms): 3,087 s on 32 vCPUs (AMD EPYC)."]}